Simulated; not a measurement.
{"formula": "Ba2Pd4InSn3", "space_group": "P-4m2", "property": "optical response and colour of a metal", "method": {"name": "r²SCAN", "program": "dft", "known_error": "In our tests on 21 metals, its reflectance near 633 nm missed the measured one by 4 percentage points in the median, but by 19 to 28 in copper, TiN and AuAl₂, and in an earlier test by 38 in VN."}, "notes": ["The spectrum is that of independent particles, without local fields or spin–orbit coupling. The free electrons' damping isn't calculated, but taken as 0.1 eV. The transitions between bands are smeared by 0.1 eV, and their lifetimes, which would smooth peaks and dips, are left out.", "A reflectance is a flat surface's at normal incidence, and the colour is that of its mirror reflection in daylight. They and ε are means over polarisations. The film is free-standing and has that mean ε, and the sunlight is AM1.5G. The sphere is far smaller than the wavelength, and a value for a range is a mean over photon energy.", "The lowest plasmon is taken as the first energy at which ε₁ rises through zero with an ε₂ under 2, or under 5 if that zero is sharp. The strongest peak of energy loss can lie far higher. Over 8 eV ε₁ often grazes zero, so the plasmon can be many eV wide, and another zero could have counted. Its energy hasn't been tested against measurement."], "structure": {"cell": {"a": 4.768, "c": 10.784}, "sites": [["Ba", "2g", 0, 0.5, 0.2453], ["Pd", "1a", 0, 0, 0], ["Pd", "1b", 0.5, 0.5, 0], ["Pd", "2g", 0, 0.5, 0.6293], ["In", "1c", 0.5, 0.5, 0.5], ["Sn", "1d", 0, 0, 0.5], ["Sn", "2g", 0, 0.5, 0.8829]], "relaxed_in": "r²SCAN", "starting_structure": "a calculated one from the Alexandria database"}, "values": {"unscreened_plasma_energy_of_free_electrons_eV": 4.16, "least_unscreened_plasma_energy_over_polarisations_eV": 3.43, "polarisation_of_plasmon_and_onset": "across c", "lowest_plasmon_eV": 10.99, "interband_onset_eV": null, "reflectance_percent": {"450 nm": 38, "550 nm": 65, "633 nm": 69, "650 nm": 70}, "permittivity_at_633_nm": {"ε1": -11, "ε2": 11}, "interband_ε2": {"0.5 eV": 75, "0.75 eV": 49, "1 eV": 32, "1.25 eV": 24, "1.5 eV": 20, "2 eV": 9.8, "3 eV": 5.4, "5 eV": 5.9}, "plasmonic_quality_−ε1/ε2_at_633_nm": 1.0, "colour_CIELAB": {"L*": 84, "a*": -3, "b*": 23, "C*": 23}, "sunlight_absorbed_by_an_opaque_piece_percent": 36, "daylight_through_a_10_nm_film_percent": 45, "width_of_hyperbolic_range_eV": 0.0, "absorption_of_a_small_sphere_in_water_um2_per_um3": {"400 to 700 nm": 35, "700 to 1350 nm": 5.2}, "mean_interband_ε2_from_800_to_2500_nm": 36}, "ground_state": {"method": "r²SCAN", "program": "dft", "energy_above_hull_meV_per_atom": 1, "magnetic_order": "none"}, "notes_on_the_results": {"notes": ["The free electrons' plasma energy is 4.16 eV (4.5 across c and 3.4 along c). The plasmon is given for light polarised across c, where the crystal conducts best. That polarisation's ε₁ first rises through zero at 3.58 eV, but with an ε₂ of 5.6 that is too damped to count as a plasmon. The lowest zero that is sharp, or has little loss, is the plasmon at 10.99 eV.", "Up to 8 eV, the mean ε₂ of the transitions between bands has a local peak of 6.7 at 4.5 eV. For light polarised across c, the ε₂ of the transitions between bands is already over 1 at 0.3 eV, the lowest energy that is looked at, so no onset is given. A clear window, in which it stays under 1 just above the plasmon, is looked for only where the plasmon lies under 5 eV.", "At 633 nm, depending on the polarisation, it reflects 68% across c and 71% along c, a contrast of 3 points.", "Between 0.5 and 5 eV, a small sphere of it in water absorbs with its most prominent peak at 2.55 eV, where its cross-section for each volume is 56 μm² per μm³ and ε is −2.8 + 3.2i for the polarisation that absorbs most. By 5 eV that cross-section has risen further, to 70. The sphere's plasmon needs ε₁ near −3.5 and a small ε₂.", "From 2.80 eV to 3.58 eV, ε₁ is negative for one polarisation and positive for another, and that is the widest of several such stretches. But to count as hyperbolic it has to be larger in size than ε₂ in both, and no such range is 0.05 eV wide. Within that stretch it comes nearest at 3.04 eV, where ε is −1.3 + 6.0i across c and 0.89 + 4.2i along c."]}, "run_times": {"this_property": ["r²SCAN single point with independent-particle optics (10 atoms, 256 k-points, 128-point k-mesh for the optics, 177 bands, k·p interpolation between the k-points): 2.8 min on 4 vCPUs (AMD EPYC)."]}}